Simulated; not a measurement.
{"formula": "Sc4GeSiC", "space_group": "Cmcm", "property": "plasma frequency and Fermi velocity", "method": {"name": "r²SCAN", "program": "The DFT code and BoltzTraP2 26.3.1", "known_error": "In our tests on 28 metals, its plasma frequencies missed the measured ones by 13% in the median and were mostly too high, most of all in the magnets Fe and FeSn, at 1.7 and 2.6 times the measured."}, "notes": ["BoltzTraP2 interpolated the bands from 1022 irreducible k-points. The sums over the Fermi surface are at 300 K, without spin–orbit coupling. The plasma frequency is Drude's, unscreened. All electrons are taken to have one mean free path λ, which isn't calculated. Correlations that make electrons heavier are left out."], "caution": "Some of these results are doubtful; see the notes after them.", "structure": {"cell": {"a": 6.112, "b": 14.144, "c": 6.113}, "sites": [["Sc", "4c", 0, 0.0856, 0.25], ["Sc", "4c", 0, 0.4137, 0.25], ["Sc", "8d", 0.25, 0.25, 0], ["Ge", "4c", 0, 0.6105, 0.25], ["Si", "4c", 0, 0.8885, 0.25], ["C", "4c", 0, 0.2498, 0.25]], "relaxed_in": "r²SCAN", "starting_structure": "a calculated one from the Alexandria database"}, "values": {"plasma_frequency_eV": 1.27, "rms_fermi_velocity_1e5_m_per_s": 3.8, "resistivity_times_mean_free_path_1e-16_ohm_m2": 128, "lowest_plasma_frequency_eV": 1.12, "highest_plasma_frequency_eV": 1.49, "resistivity_times_mean_free_path_along_best_axis_1e-16_ohm_m2": 105, "resistivity_times_mean_free_path_along_worst_axis_1e-16_ohm_m2": 147}, "ground_state": {"method": "r²SCAN", "program": "dft", "energy_above_hull_meV_per_atom": 26, "magnetic_order": "none"}, "notes_on_the_results": {"notes": ["The plasma frequency is 1.49 eV along b, 1.16 along a and 1.12 along c, with a root mean square of 1.27. On their own k-mesh, these sums have 0.080 states per eV and atom at the Fermi level.", "The resistivity times λ is 105 × 10⁻¹⁶ Ω m² along b, 139 along a and 147 along c, with a harmonic mean of 128.", "In this method it has few carriers, whose number rests on a slight overlap of the bands, so these figures are only rough."]}, "run_times": {"this_property": ["r²SCAN single point with band energies, 7 runs (14 atoms, 200 k-points): from 13 s (bands at 62 k-points) to 47 s (bands at 1,022 k-points) on 16 vCPUs (AMD EPYC), summing to 2.9 min.", "BoltzTraP2, band interpolation and Boltzmann transport, 4 runs (14 atoms): from 2 s (7 bands, 62 irreducible k-points) to 6 s (8 bands, 1,022 irreducible k-points) on 4 vCPUs (AMD EPYC), summing to 14 s.", "Together these used 47 vCPU-minutes."]}}